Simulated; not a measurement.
{"material": "amorphous Si₂Y₂O₇ on InGaAs₂", "family": "amorphous insulators on silicon, germanium and other cubic channels", "design": {"channel": "InGaAs2", "host": "Y", "guest": "Si", "share": 0.5, "nitrogen": 0}, "what": "one periodic stack of amorphous Si₂Y₂O₇ and InGaAs₂(001), with two interfaces", "formula": "Ga24In24Y26As40O103Si26", "method": "A stack is periodic, with two abrupt interfaces on InGaAs₂(001), and has no native oxide, interlayer, hydrogen or fixed charge. Both of the channel's faces end in Ga and In. The insulator has just enough extra anions to take the electrons of the faces' cut bonds. The channel is an unstrained, ordered cell of eight atoms, and not a random alloy. The insulator was melted and quenched between the faces by the learned potential PET-MAD, with every mass set to 25 u, under restraints that keep the channel whole, its back bonds free of anions, the anions apart and the film unpolarised. Then r²SCAN relaxed it for up to about eight steps at one k-point, with the channel's inner planes held, and lined up the two sides by the potentials at their atoms. The insulator's edges are medians over 6 cells of the glass alone, which PET-MAD quenched and r²SCAN relaxed. They are from PBE0 with 1/ε∞ of exact exchange, in one snapshot of PET-MAD's zero-point and 300 K vibrations. The channel's edges are HSE06's at r²SCAN's lattice, with the valence edge raised as spin–orbit coupling raises r²SCAN's. The code is our DFT code, but for the channel's lattice and spin–orbit shift and the glass's ε∞, which are VASP's.", "check_against_measurements": {"summary": "This method failed its check, against internal photoemission from one group on 12 channels and photoemission from seven groups on silicon. Between channels, a change in the insulator's conduction edge over the channel's valence edge was 0.68 eV off (root mean square), where 0.5 was allowed and predicting no change gives 0.70. A change of insulator was 0.69 eV off for electrons, against 0.64, and 0.87 for holes, against 0.92. Without silica, both were about twice as far off as predicting no change. Against internal photoemission, the conduction edges of insulators other than silica lay 0.5 eV too low on silicon, on average, and 0.5 eV too high on germanium. Barriers for holes were 0.7 eV too high on average, and Al₂O₃'s and HfO₂'s on silicon 0.9 to 2.3 eV too high. Nine of the alloy channels weren't compared, SiGe among them. The channel's gap, which the barrier for electrons subtracts, is unchecked, as are the density, the permittivity and the bonds.", "properties": {}}, "caveats": ["The potential feels no long-range field, and it sets where the ions near the interface end up, and so the interface's dipole. Melting eight pairs again in r²SCAN moved their mean barriers by up to 0.7 eV, and the standard errors leave that out.", "A stack has a gap if r²SCAN gives it over 0.3 eV at its one k-point. The others are averaged in, and the mean is unsound if they are the majority.", "By our own rule, a cell is partly crystallised if its cations' strongest Bragg peak is over half a perfect crystal's. Glassy ones have 0.15 to 0.4 of it, and some lie between.", "The hybrid's gaps of these glasses can miss those of real films by about 2 eV either way. Silica's is 9.9 eV against a measured 8.9 (Afanas'ev and Stesmans, 2000)."], "this_stack": {"electron_barrier_ev": 3.859, "hole_barrier_ev": 2.918, "r2scan_gap_at_one_k_point_ev": 1.432}, "mean_of_all_stacks": {"electron_barrier_ev": 3.57, "hole_barrier_ev": 3.207, "percent_with_a_gap": 100.0}, "partly_crystallised": false, "strongest_bragg_peak_of_the_cations": 0.168, "mean_atom_of_the_channel_faces": {"bonds_to_insulator_anions": 2.25, "bonds_to_insulator_cations": 0.125, "bonds_along_the_face": 0.0, "share_with_under_four_bonds": 0.0}, "largest_force_left_ev_angstrom": 0.263, "quench_ps": 13.8, "structure_from_learned_potential": {"lattice_angstrom": [[11.782, 0.0, 0.0], [0.0, 11.782, 0.0], [0.0, 0.0, 32.48]], "sites_fractional": [["Ga", 0.0158, 0.0135, 0.4517], ["In", 0.2843, 0.2817, 0.4552], ["Ga", 0.0297, 0.51, 0.438], ["In", 0.2401, 0.7257, 0.4551], ["Ga", 0.526, 0.0113, 0.4454], ["In", 0.7336, 0.2079, 0.4587], ["Ga", 0.5036, 0.4813, 0.461], ["In", 0.8464, 0.7735, 0.4771], ["As", 0.1331, 0.3653, 0.4039], ["As", 0.3909, 0.134, 0.4069], ["As", 0.1207, 0.8708, 0.4103], ["As", 0.3995, 0.6232, 0.4123], ["As", 0.6283, 0.3708, 0.4143], ["As", 0.8881, 0.1259, 0.4073], ["As", 0.6411, 0.8633, 0.4145], ["As", 0.891, 0.6429, 0.4093], ["Ga", 0.9996, 0.2494, 0.3615], ["In", 0.2537, 0.0032, 0.3641], ["Ga", 0.0046, 0.7563, 0.3617], ["In", 0.2624, 0.5095, 0.3625], ["Ga", 0.5062, 0.2557, 0.3632], ["In", 0.7488, 0.997, 0.3635], ["Ga", 0.509, 0.7564, 0.3662], ["In", 0.7521, 0.5045, 0.3656], ["As", 0.1151, 0.125, 0.3174], ["As", 0.385, 0.375, 0.3174], ["As", 0.1151, 0.625, 0.3174], ["As", 0.385, 0.875, 0.3174], ["As", 0.6151, 0.125, 0.3174], ["As", 0.885, 0.375, 0.3174], ["As", 0.6151, 0.625, 0.3174], ["As", 0.885, 0.875, 0.3174], ["Ga", 0.0, 0.0, 0.272], ["In", 0.25, 0.25, 0.272], ["Ga", 0.0, 0.5, 0.272], ["In", 0.25, 0.75, 0.272], ["Ga", 0.5, 0.0, 0.272], ["In", 0.75, 0.25, 0.272], ["Ga", 0.5, 0.5, 0.272], ["In", 0.75, 0.75, 0.272], ["As", 0.1151, 0.375, 0.2267], ["As", 0.385, 0.125, 0.2267], ["As", 0.1151, 0.875, 0.2267], ["As", 0.385, 0.625, 0.2267], ["As", 0.6151, 0.375, 0.2267], ["As", 0.885, 0.125, 0.2267], ["As", 0.6151, 0.875, 0.2267], ["As", 0.885, 0.625, 0.2267], ["Ga", 0.0, 0.25, 0.1814], ["In", 0.25, 0.0, 0.1814], ["Ga", 0.0, 0.75, 0.1814], ["In", 0.25, 0.5, 0.1814], ["Ga", 0.5, 0.25, 0.1814], ["In", 0.75, 0.0, 0.1814], ["Ga", 0.5, 0.75, 0.1814], ["In", 0.75, 0.5, 0.1814], ["As", 0.1151, 0.125, 0.136], ["As", 0.385, 0.375, 0.136], ["As", 0.1151, 0.625, 0.136], ["As", 0.385, 0.875, 0.136], ["As", 0.6151, 0.125, 0.136], ["As", 0.885, 0.375, 0.136], ["As", 0.6151, 0.625, 0.136], ["As", 0.885, 0.875, 0.136], ["Ga", 0.996, 0.0033, 0.0892], ["In", 0.2365, 0.2635, 0.0915], ["Ga", 0.9986, 0.5079, 0.0883], ["In", 0.2535, 0.7442, 0.0918], ["Ga", 0.5022, 0.9965, 0.0923], ["In", 0.758, 0.2394, 0.0917], ["Ga", 0.4985, 0.4988, 0.0932], ["In", 0.746, 0.756, 0.09], ["As", 0.1045, 0.3731, 0.0385], ["As", 0.3902, 0.1416, 0.0552], ["As", 0.1392, 0.8922, 0.049], ["As", 0.3809, 0.6127, 0.0463], ["As", 0.6192, 0.3722, 0.0521], ["As", 0.8664, 0.1116, 0.0389], ["As", 0.6137, 0.8853, 0.0431], ["As", 0.8981, 0.6522, 0.0446], ["Ga", 0.9777, 0.2382, 0.9939], ["In", 0.2625, 0.0395, 0.0056], ["Ga", 0.0239, 0.8172, 0.9961], ["In", 0.264, 0.4789, 0.9961], ["Ga", 0.5054, 0.2504, 0.0079], ["In", 0.7126, 0.0177, 0.9825], ["Ga", 0.5134, 0.7318, 0.0075], ["In", 0.762, 0.5023, 0.0177], ["O", 0.0941, 0.2817, 0.5709], ["O", 0.8972, 0.9555, 0.4885], ["O", 0.0828, 0.5814, 0.8968], ["O", 0.7018, 0.0693, 0.9202], ["O", 0.9487, 0.5426, 0.7186], ["O", 0.2597, 0.3509, 0.7192], ["Y", 0.1737, 0.5919, 0.6077], ["O", 0.2983, 0.536, 0.5645], ["O", 0.2706, 0.4036, 0.6342], ["O", 0.4919, 0.8236, 0.5465], ["O", 0.1349, 0.5915, 0.4768], ["O", 0.927, 0.6054, 0.8149], ["O", 0.9743, 0.6711, 0.6554], ["O", 0.7783, 0.4897, 0.5371], ["O", 0.5476, 0.1662, 0.8545], ["O", 0.2459, 0.5667, 0.7441], ["O", 0.026, 0.9973, 0.7555], ["Si", 0.4992, 0.8263, 0.7394], ["O", 0.3137, 0.7643, 0.5113], ["Y", 0.3604, 0.4835, 0.6881], ["O", 0.1027, 0.0816, 0.4881], ["O", 0.3307, 0.1304, 0.6828], ["O", 0.8117, 0.1807, 0.8191], ["Y", 0.9524, 0.0844, 0.633], ["O", 0.3488, 0.0442, 0.8695], ["O", 0.708, 0.8468, 0.9565], ["Y", 0.9908, 0.462, 0.8527], ["O", 0.6116, 0.8519, 0.636], ["O", 0.7138, 0.4651, 0.9452], ["O", 0.3435, 0.0393, 0.9482], ["Y", 0.2715, 0.4191, 0.7834], ["Si", 0.1177, 0.8755, 0.635], ["Si", 0.8819, 0.86, 0.87], ["Si", 0.8325, 0.3382, 0.6421], ["O", 0.5362, 0.053, 0.5752], ["O", 0.115, 0.1225, 0.9848], ["O", 0.7732, 0.0683, 0.6288], ["O", 0.3962, 0.9098, 0.7531], ["O", 0.406, 0.2794, 0.8096], ["Y", 0.8839, 0.8856, 0.749], ["Si", 0.4156, 0.7907, 0.9138], ["Y", 0.5319, 0.5735, 0.8455], ["O", 0.8735, 0.3557, 0.8963], ["O", 0.6775, 0.6108, 0.7171], ["Si", 0.6205, 0.5679, 0.9413], ["O", 0.47, 0.7461, 0.697], ["O", 0.5365, 0.0841, 0.6677], ["O", 0.8279, 0.8185, 0.6894], ["O", 0.533, 0.8715, 0.904], ["O", 0.9671, 0.4759, 0.4895], ["O", 0.0572, 0.6966, 0.9648], ["O", 0.1409, 0.0235, 0.9122], ["O", 0.4223, 0.9615, 0.4857], ["O", 0.6439, 0.6703, 0.9083], ["O", 0.2939, 0.4814, 0.9316], ["Si", 0.9963, 0.656, 0.923], ["Y", 0.6641, 0.8475, 0.5721], ["O", 0.1567, 0.4483, 0.8331], ["O", 0.7932, 0.7404, 0.6143], ["Si", 0.9571, 0.5373, 0.6694], ["O", 0.7543, 0.9931, 0.5471], ["O", 0.6223, 0.6264, 0.5773], ["O", 0.5417, 0.4851, 0.6525], ["O", 0.8216, 0.2983, 0.5945], ["Y", 0.2233, 0.0002, 0.7179], ["O", 0.6551, 0.5623, 0.7934], ["O", 0.4967, 0.2997, 0.6874], ["O", 0.1258, 0.7171, 0.8279], ["Y", 0.1285, 0.6679, 0.7141], ["Si", 0.5815, 0.6001, 0.7523], ["O", 0.5678, 0.1426, 0.976], ["Y", 0.6843, 0.9718, 0.6772], ["O", 0.1444, 0.0065, 0.6207], ["O", 0.9833, 0.9412, 0.9655], ["O", 0.9753, 0.7096, 0.513], ["O", 0.5138, 0.5017, 0.92], ["O", 0.7091, 0.326, 0.6648], ["O", 0.0834, 0.4905, 0.6605], ["O", 0.0064, 0.7472, 0.7586], ["O", 0.9716, 0.883, 0.6317], ["Y", 0.4404, 0.6407, 0.5539], ["O", 0.3171, 0.9718, 0.5519], ["Y", 0.6856, 0.1584, 0.5825], ["Si", 0.4593, 0.1638, 0.6966], ["Si", 0.2749, 0.9942, 0.9069], ["O", 0.5161, 0.7133, 0.7706], ["O", 0.9401, 0.7622, 0.8988], ["Si", 0.046, 0.0533, 0.9475], ["O", 0.9643, 0.0621, 0.5628], ["O", 0.4259, 0.3095, 0.8957], ["O", 0.4176, 0.3554, 0.9762], ["Si", 0.8492, 0.2672, 0.784], ["Y", 0.6267, 0.6631, 0.6471], ["O", 0.3377, 0.8832, 0.656], ["O", 0.8307, 0.1805, 0.5148], ["O", 0.744, 0.3295, 0.7588], ["Y", 0.5621, 0.3268, 0.7637], ["O", 0.3248, 0.1761, 0.5865], ["Y", 0.5158, 0.0825, 0.9128], ["O", 0.8631, 0.0443, 0.7079], ["O", 0.5772, 0.3879, 0.8384], ["O", 0.276, 0.2178, 0.5133], ["O", 0.8839, 0.3724, 0.9795], ["Y", 0.2409, 0.6062, 0.8617], ["O", 0.9145, 0.9872, 0.8795], ["O", 0.0502, 0.5319, 0.5582], ["Y", 0.151, 0.3029, 0.6708], ["O", 0.6203, 0.8905, 0.7357], ["O", 0.493, 0.4932, 0.744], ["Y", 0.2728, 0.3475, 0.5677], ["Si", 0.8487, 0.4315, 0.9359], ["Si", 0.4885, 0.2894, 0.8499], ["O", 0.5625, 0.2902, 0.6053], ["O", 0.9081, 0.3823, 0.8018], ["Y", 0.9323, 0.3681, 0.5464], ["Si", 0.6878, 0.5889, 0.5342], ["Si", 0.0038, 0.7199, 0.8077], ["O", 0.9453, 0.2159, 0.7531], ["O", 0.2771, 0.6565, 0.6678], ["Si", 0.6634, 0.8139, 0.9121], ["O", 0.8956, 0.5612, 0.9311], ["O", 0.5897, 0.1229, 0.481], ["Si", 0.978, 0.1021, 0.7281], ["Si", 0.0314, 0.5871, 0.5129], ["O", 0.57, 0.558, 0.5061], ["O", 0.2944, 0.8561, 0.908], ["O", 0.957, 0.159, 0.9395], ["O", 0.9154, 0.8266, 0.8218], ["O", 0.613, 0.6136, 0.9879], ["Y", 0.3946, 0.0725, 0.7988], ["O", 0.4301, 0.7534, 0.9609], ["O", 0.1295, 0.8511, 0.6855], ["Si", 0.4108, 0.4094, 0.9298], ["O", 0.2462, 0.092, 0.7721], ["O", 0.4428, 0.6932, 0.6205], ["O", 0.3956, 0.3944, 0.4849], ["Si", 0.8683, 0.0453, 0.5275], ["O", 0.494, 0.1577, 0.7452], ["Si", 0.3761, 0.7534, 0.658], ["Y", 0.821, 0.5166, 0.7644], ["Si", 0.3829, 0.8787, 0.5236], ["O", 0.8555, 0.4772, 0.6447], ["Y", 0.3934, 0.0324, 0.6198], ["Y", 0.8313, 0.1485, 0.8842], ["Y", 0.1551, 0.0999, 0.5511], ["Si", 0.8867, 0.7798, 0.6464], ["O", 0.9418, 0.2722, 0.66], ["O", 0.1596, 0.774, 0.6064], ["O", 0.7274, 0.7186, 0.519], ["O", 0.0764, 0.1245, 0.6933], ["O", 0.3744, 0.5217, 0.8274], ["O", 0.7432, 0.8404, 0.873], ["Si", 0.5783, 0.3533, 0.6482], ["O", 0.4114, 0.6908, 0.8806], ["Y", 0.4337, 0.123, 0.5266]]}, "structure_after_r2scan": {"lattice_angstrom": [[11.782, 0.0, 0.0], [0.0, 11.782, 0.0], [0.0, 0.0, 32.48]], "sites_fractional": [["Ga", 0.012, 0.0129, 0.4503], ["In", 0.2768, 0.2813, 0.454], ["Ga", 0.0223, 0.5093, 0.4398], ["In", 0.2345, 0.7257, 0.4526], ["Ga", 0.5173, 0.0106, 0.4443], ["In", 0.7258, 0.2039, 0.4575], ["Ga", 0.4973, 0.484, 0.4587], ["In", 0.8388, 0.7743, 0.4756], ["As", 0.1246, 0.3658, 0.4044], ["As", 0.386, 0.1349, 0.4056], ["As", 0.1158, 0.87, 0.4089], ["As", 0.3969, 0.6262, 0.4108], ["As", 0.6249, 0.3694, 0.4136], ["As", 0.8846, 0.1274, 0.4064], ["As", 0.6364, 0.8622, 0.4151], ["As", 0.8868, 0.6414, 0.4089], ["Ga", 0.9971, 0.2485, 0.3611], ["In", 0.2513, 0.0011, 0.3641], ["Ga", 0.0021, 0.7533, 0.3614], ["In", 0.259, 0.5069, 0.3633], ["Ga", 0.5051, 0.2551, 0.363], ["In", 0.7471, 0.9947, 0.364], ["Ga", 0.5079, 0.7572, 0.3655], ["In", 0.7507, 0.5021, 0.3658], ["As", 0.1151, 0.125, 0.3174], ["As", 0.385, 0.375, 0.3174], ["As", 0.1151, 0.625, 0.3174], ["As", 0.385, 0.875, 0.3174], ["As", 0.6151, 0.125, 0.3174], ["As", 0.885, 0.375, 0.3174], ["As", 0.6151, 0.625, 0.3174], ["As", 0.885, 0.875, 0.3174], ["Ga", 0.0, 0.0, 0.272], ["In", 0.25, 0.25, 0.272], ["Ga", 0.0, 0.5, 0.272], ["In", 0.25, 0.75, 0.272], ["Ga", 0.5, 0.0, 0.272], ["In", 0.75, 0.25, 0.272], ["Ga", 0.5, 0.5, 0.272], ["In", 0.75, 0.75, 0.272], ["As", 0.1151, 0.375, 0.2267], ["As", 0.385, 0.125, 0.2267], ["As", 0.1151, 0.875, 0.2267], ["As", 0.385, 0.625, 0.2267], ["As", 0.6151, 0.375, 0.2267], ["As", 0.885, 0.125, 0.2267], ["As", 0.6151, 0.875, 0.2267], ["As", 0.885, 0.625, 0.2267], ["Ga", 0.0, 0.25, 0.1814], ["In", 0.25, 0.0, 0.1814], ["Ga", 0.0, 0.75, 0.1814], ["In", 0.25, 0.5, 0.1814], ["Ga", 0.5, 0.25, 0.1814], ["In", 0.75, 0.0, 0.1814], ["Ga", 0.5, 0.75, 0.1814], ["In", 0.75, 0.5, 0.1814], ["As", 0.1151, 0.125, 0.136], ["As", 0.385, 0.375, 0.136], ["As", 0.1151, 0.625, 0.136], ["As", 0.385, 0.875, 0.136], ["As", 0.6151, 0.125, 0.136], ["As", 0.885, 0.375, 0.136], ["As", 0.6151, 0.625, 0.136], ["As", 0.885, 0.875, 0.136], ["Ga", 0.9963, 0.0014, 0.0883], ["In", 0.236, 0.2631, 0.0914], ["Ga", 0.9995, 0.5059, 0.0879], ["In", 0.2536, 0.7444, 0.0913], ["Ga", 0.5016, 0.9955, 0.0918], ["In", 0.759, 0.2385, 0.0911], ["Ga", 0.4999, 0.4976, 0.0924], ["In", 0.7452, 0.7564, 0.0887], ["As", 0.0992, 0.368, 0.0379], ["As", 0.3856, 0.1357, 0.0544], ["As", 0.1334, 0.8841, 0.0464], ["As", 0.378, 0.6088, 0.0456], ["As", 0.6193, 0.3691, 0.0504], ["As", 0.8609, 0.1032, 0.0384], ["As", 0.6064, 0.88, 0.0409], ["As", 0.8974, 0.6501, 0.0422], ["Ga", 0.9712, 0.2282, 0.9929], ["In", 0.2559, 0.0333, 0.0046], ["Ga", 0.0148, 0.8014, 0.9944], ["In", 0.2607, 0.4724, 0.997], ["Ga", 0.5048, 0.2415, 0.0078], ["In", 0.7043, 0.0085, 0.9802], ["Ga", 0.5046, 0.7256, 0.0037], ["In", 0.7592, 0.5008, 0.0146], ["O", 0.0853, 0.2856, 0.5689], ["O", 0.8928, 0.9533, 0.4852], ["O", 0.0885, 0.6139, 0.882], ["O", 0.6908, 0.0573, 0.9177], ["O", 0.8993, 0.4847, 0.7075], ["O", 0.2563, 0.341, 0.7183], ["Y", 0.1762, 0.5909, 0.6108], ["O", 0.2938, 0.5307, 0.5658], ["O", 0.256, 0.3975, 0.635], ["O", 0.4803, 0.8235, 0.544], ["O", 0.1317, 0.5929, 0.4756], ["O", 0.9112, 0.5924, 0.818], ["O", 0.9475, 0.663, 0.6579], ["O", 0.7657, 0.4916, 0.5382], ["O", 0.5348, 0.1516, 0.8531], ["O", 0.2382, 0.5555, 0.7474], ["O", 0.9795, 0.9717, 0.757], ["Si", 0.5045, 0.8223, 0.7403], ["O", 0.3018, 0.7625, 0.5096], ["Y", 0.3509, 0.4783, 0.6882], ["O", 0.1032, 0.0803, 0.4854], ["O", 0.3158, 0.1393, 0.6792], ["O", 0.7988, 0.1756, 0.819], ["Y", 0.9367, 0.0748, 0.6327], ["O", 0.3336, 0.0356, 0.8672], ["O", 0.6905, 0.8381, 0.9534], ["Y", 0.9853, 0.4537, 0.8529], ["O", 0.5945, 0.8533, 0.6322], ["O", 0.7231, 0.4755, 0.942], ["O", 0.3341, 0.0293, 0.9463], ["Y", 0.2623, 0.3971, 0.7827], ["Si", 0.1025, 0.8679, 0.6363], ["Si", 0.8657, 0.8493, 0.8672], ["Si", 0.8359, 0.3293, 0.6383], ["O", 0.5249, 0.0546, 0.5728], ["O", 0.1074, 0.1147, 0.9835], ["O", 0.7577, 0.0602, 0.6234], ["O", 0.4044, 0.9062, 0.7547], ["O", 0.3899, 0.2665, 0.8113], ["Y", 0.8322, 0.8686, 0.7456], ["Si", 0.4012, 0.7771, 0.9094], ["Y", 0.522, 0.5593, 0.8447], ["O", 0.8623, 0.3387, 0.8939], ["O", 0.6679, 0.6105, 0.7157], ["Si", 0.6143, 0.5626, 0.9392], ["O", 0.4722, 0.7511, 0.6964], ["O", 0.5186, 0.0815, 0.6669], ["O", 0.7964, 0.8148, 0.683], ["O", 0.517, 0.8612, 0.9], ["O", 0.9634, 0.4836, 0.4925], ["O", 0.0552, 0.6894, 0.9592], ["O", 0.1296, 0.0133, 0.9114], ["O", 0.4091, 0.9587, 0.4827], ["O", 0.6299, 0.6628, 0.9048], ["O", 0.2871, 0.465, 0.9333], ["Si", 1.0, 0.6545, 0.9159], ["Y", 0.6532, 0.8435, 0.5694], ["O", 0.1461, 0.4513, 0.8277], ["O", 0.7797, 0.7334, 0.6096], ["Si", 0.9529, 0.5261, 0.6659], ["O", 0.746, 0.9822, 0.5429], ["O", 0.6079, 0.6313, 0.5756], ["O", 0.5314, 0.4879, 0.6488], ["O", 0.8196, 0.2797, 0.5921], ["Y", 0.2181, 0.993, 0.7118], ["O", 0.643, 0.5433, 0.7912], ["O", 0.4931, 0.3005, 0.6825], ["O", 0.1059, 0.7143, 0.7991], ["Y", 0.1229, 0.6648, 0.7196], ["Si", 0.5741, 0.5915, 0.7507], ["O", 0.5622, 0.1345, 0.9743], ["Y", 0.6694, 0.9738, 0.6723], ["O", 0.1302, 0.9996, 0.623], ["O", 0.975, 0.93, 0.9654], ["O", 0.9742, 0.7184, 0.5101], ["O", 0.5109, 0.4876, 0.9195], ["O", 0.7121, 0.3459, 0.6603], ["O", 0.0893, 0.5119, 0.669], ["O", 0.9302, 0.7039, 0.7511], ["O", 0.9584, 0.8715, 0.6309], ["Y", 0.429, 0.6407, 0.5529], ["O", 0.3053, 0.9707, 0.5497], ["Y", 0.6791, 0.1556, 0.5759], ["Si", 0.4464, 0.1703, 0.6941], ["Si", 0.2635, 0.9851, 0.9053], ["O", 0.5151, 0.7072, 0.7702], ["O", 0.916, 0.7515, 0.898], ["Si", 0.0366, 0.0423, 0.9474], ["O", 0.9557, 0.054, 0.5605], ["O", 0.419, 0.2963, 0.897], ["O", 0.4178, 0.3474, 0.9776], ["Si", 0.8403, 0.2594, 0.7836], ["Y", 0.6142, 0.6667, 0.6464], ["O", 0.3287, 0.8867, 0.66], ["O", 0.8167, 0.1695, 0.5123], ["O", 0.7343, 0.3214, 0.7588], ["Y", 0.556, 0.3266, 0.7662], ["O", 0.3103, 0.1709, 0.5858], ["Y", 0.5055, 0.0714, 0.9119], ["O", 0.8451, 0.0365, 0.7016], ["O", 0.5644, 0.3731, 0.838], ["O", 0.2682, 0.2225, 0.5126], ["O", 0.8811, 0.3645, 0.977], ["Y", 0.2296, 0.6199, 0.8389], ["O", 0.9035, 0.9748, 0.8766], ["O", 0.0514, 0.5494, 0.5594], ["Y", 0.154, 0.2788, 0.6716], ["O", 0.6281, 0.8842, 0.7366], ["O", 0.4855, 0.4873, 0.7403], ["Y", 0.2621, 0.3452, 0.5682], ["Si", 0.8508, 0.4204, 0.9327], ["Si", 0.476, 0.2748, 0.8506], ["O", 0.5645, 0.2917, 0.6022], ["O", 0.9054, 0.373, 0.8003], ["Y", 0.9267, 0.3944, 0.5539], ["Si", 0.6755, 0.5904, 0.5333], ["Si", 0.9699, 0.7062, 0.7996], ["O", 0.9284, 0.1982, 0.7521], ["O", 0.2741, 0.6592, 0.6738], ["Si", 0.6475, 0.8065, 0.9087], ["O", 0.9259, 0.5332, 0.9211], ["O", 0.5784, 0.1233, 0.4797], ["Si", 0.9565, 0.0807, 0.7284], ["Si", 0.0315, 0.5967, 0.5131], ["O", 0.5594, 0.5584, 0.5048], ["O", 0.2821, 0.847, 0.9057], ["O", 0.946, 0.146, 0.939], ["O", 0.8968, 0.8137, 0.819], ["O", 0.6068, 0.607, 0.9858], ["Y", 0.3819, 0.0645, 0.7973], ["O", 0.423, 0.7332, 0.9556], ["O", 0.1162, 0.8416, 0.6866], ["Si", 0.4052, 0.3975, 0.9311], ["O", 0.2346, 0.0757, 0.7679], ["O", 0.4244, 0.6975, 0.6205], ["O", 0.3877, 0.397, 0.4803], ["Si", 0.8599, 0.0384, 0.525], ["O", 0.4755, 0.1652, 0.7431], ["Si", 0.3687, 0.7564, 0.6605], ["Y", 0.8157, 0.5115, 0.7628], ["Si", 0.3709, 0.8775, 0.5213], ["O", 0.8934, 0.4573, 0.6272], ["Y", 0.3846, 0.0282, 0.6173], ["Y", 0.8225, 0.1375, 0.8828], ["Y", 0.1417, 0.1024, 0.5494], ["Si", 0.8681, 0.771, 0.6438], ["O", 0.9383, 0.2575, 0.6586], ["O", 0.1536, 0.7698, 0.6081], ["O", 0.719, 0.7167, 0.5167], ["O", 0.0627, 0.1032, 0.6963], ["O", 0.37, 0.5098, 0.8213], ["O", 0.7261, 0.8342, 0.8693], ["Si", 0.5767, 0.3584, 0.6447], ["O", 0.3945, 0.6836, 0.8735], ["Y", 0.4202, 0.1211, 0.5247]]}, "definitions": "The barrier for holes is the channel's valence edge less the insulator's, and that for electrons is the insulator's conduction edge less the channel's. By our own rule, the glass's valence edge passes over one filled level for every 20 anions, which in oxides usually puts it 0.2 to 0.7 eV under the highest, and with nitrogen can put it further. Its conduction edge passes over up to as many empty levels that are spread over fewer than ten atoms.", "run_times": ["r²SCAN and HSE06 on the channel's crystal in our DFT code (8 atoms): 279 s on 16 vCPUs (AMD EPYC).", "melt, quench and vibrations of the glass with PET-MAD, 6 runs (110 atoms): 1,613 to 2,934 s each on 4 vCPUs (AMD EPYC).", "r²SCAN relaxation of the glass in our DFT code, 6 runs (110 atoms): 93 to 789 s each on 16 vCPUs (AMD EPYC, Intel Xeon).", "levels of the glass in our DFT code, once with HSE06 and twice with dielectric-dependent PBE0, 6 runs (110 atoms): 239 to 396 s each on 16 vCPUs (AMD EPYC, Intel Xeon).", "melt and quench of the insulator on the channel with PET-MAD, 10 runs (243 atoms): 724 to 1,472 s each on 16 vCPUs (AMD EPYC, Intel Xeon).", "r²SCAN relaxation of the stack in our DFT code, 10 runs (243 atoms): 233 to 810 s each on 16 vCPUs (AMD EPYC, Intel Xeon)."]}